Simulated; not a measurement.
{"formula": "SiSe2", "space_group": "I4/mcm", "property": "point defect", "of": {"defect": "Si vacancy"}, "method": {"name": "r²SCAN+rVV10 supercell at one k-point, searched from several starting structures in PBEsol, corrected for its size, and set against HSE06's band edges", "program": "VASP 6.6.1, with our DFT code for the band edges and the permittivity, and pydefect 0.10.1 for the correction"}, "notes": ["Charges from +2 to −4 were calculated, in a supercell of 48 atoms whose images lie 11.8 Å apart. There, at one mean-value k-point, away from Γ, VASP relaxed 41 defect structures with PBEsol, and then, with r²SCAN+rVV10, the best at each charge that the defect held. A relaxation stops, often at its first step in the second functional, once it is predicted to gain under 4 meV more in the first or 8 meV in the second, and that gain is counted. One that runs out of steps may have up to 50 meV left. The size correction (after Kumagai and Oba) uses a static permittivity of 4.2 to 9.0 by axis.", "The remaining notes are on the crystal's structure and ground state.", "The gap in r²SCAN+rVV10 is typically 20 to 30% too narrow, by our tests."], "caution": "Some of these results are doubtful; see the notes after them.", "structure": {"cell": {"a": 7.822, "c": 5.91}, "sites": [["Si", "4b", 0, 0.5, 0.25], ["Se", "8h", 0.1573, 0.6573, 0]], "relaxed_in": "r²SCAN+rVV10", "starting_structure": "a calculated one from the Materials Project"}, "values": {"stable_charges": null, "transition_levels": null, "formation_energy_with_fermi_level_at_valence_band_top_eV": null, "formation_energy_with_fermi_level_in_mid_gap_eV": null}, "ground_state": {"method": "r²SCAN+rVV10", "program": "our DFT code", "energy_above_hull_meV_per_atom": 30, "magnetic_order": "none"}, "notes_on_the_results": {"notes": ["The band edges are HSE06's, by our DFT code, 2.5 eV apart. Aligned by the mean electrostatic potential, HSE06's valence-band top lies 0.35 eV below r²SCAN+rVV10's, and its conduction-band bottom 0.25 eV above r²SCAN+rVV10's, whose gap is 1.90 eV with the supercell's settings. Unless it is said below, a deep level stays put while those edges move, so its depth changes by that edge's shift.", "The defect's levels aren't settled, since at a charge of +2 and +1 the whole cell rearranged. Started from the same rearrangement, the perfect supercell gains nothing that matters in PBEsol, so the rearrangement is the defect's own, and reaches too far for this cell.", "The study goes on without counting those runs of the defect, so none of the numbers below is settled. As the Fermi level rises through the gap, the defect's charge goes from 0 to −1, then −2. (0/−1) isn't settled: it comes out 1.18 eV above the valence-band top and 1.33 eV below the conduction-band bottom, but would move towards the trapped hole's level by as much as that one is too deep. The crossing (0/−2) doesn't depend on that, and lies 1.62 eV above the valence-band top. (−1/−2) lies 2.06 eV above the valence-band top and 0.44 eV below the conduction-band bottom: its hole traps itself on a pair of Se that were 3.74 Å apart. That comes from the closed shell's own orbital, counted from the band edge, which avoids the self-interaction that spreads such a carrier. This level moves with that edge, so HSE06's shift is no part of its depth.", "At a charge of −2, one Se atom nearby moves 1.0 Å away from the site, and then has 1 Si at 2.16 Å, while 3 other Se atoms move 0.9 Å, and two Se have formed a bond of 2.43 Å. At a charge of 0, one Se atom nearby moves 2.3 Å, into the empty site, and then has 3 Se at 2.41 to 2.72 Å and 1 Si at 2.76 Å. At a charge of −1 the defect has the trapped hole. It is shared by two Se, which close from 3.74 to 3.26 Å and hold 54% and 24% of its orbital.", "Formation energy, not settled: 2.36 eV with the Fermi level in mid-gap (2.44 eV at the valence-band top and 0.67 eV at the conduction-band bottom), under the conditions of growth that favour the defect most, with a chemical potential, counted from the element at 0 K, of −1.42 eV for Si, in equilibrium with elemental Se. Under the conditions that favour it least, it costs 1.42 eV more.", "At a charge of −1 the defect can capture an electron from the conduction-band bottom, which frees 0.44 eV. Its luminescence isn't settled, since its levels aren't, so these numbers are only for information. The atoms then move, by 13.6 amu^½ Å in mass-weighted distance, and give 0.39 eV to phonons, so the emission peaks at 0.05 eV. Of that relaxation, 0.07 eV is the correction for the cell's size, mostly for the ions' polarisation beyond it. The motion and its forces are only those within the cell. By the forces that set off that motion, the phonons' mean energy is 31 meV, and so the Huang–Rhys factor is 13. That makes the band 0.26 eV wide at half its height in the cold, and 0.35 eV at 300 K. The two states' parabolas cross 0.00 eV up, which is the classical barrier to capture without light. Any error in HSE06's gap passes into these energies.", "At a charge of +2, +1, 0 and −2 at least one starting structure didn't settle, or rearranged the whole cell, and is left out. At a charge of −2 or above, the vacancy's holes can bond the anions around it in many ways. So further starting structures brought those anions together, or moved one towards the empty site. The most promising new structures, if any, were also relaxed in r²SCAN+rVV10, and count where it finds them clearly lower. A still lower one isn't ruled out.", "These further numbers aren't settled. States at a charge of +2 and +1 aren't counted, since the whole cell rearranged. If they are counted, then by r²SCAN+rVV10's own states, at +2, +1, 0, −1, −2, −3 and −4, without the trapped one, (+1/0) lies 0.73 eV above the valence-band top, and the uncounted state at a charge of +2 misses being stable by 0.24 eV.", "At a charge of 0 it has in effect become Se on Si's site beside a vacancy of Se. No barrier to that change was calculated, so a plain vacancy may persist, with other levels. Only the nearest neighbours are listed, so longer bonds may be left out.", "The remaining notes are on the crystal's structure and ground state.", "The crystal lies 30 meV per atom above another structure of this formula, one built by analogy with a form of SiS₂, in space group P2_1/c, whose strongest bonds, judged by their lengths, form layers."], "on_the_method": {"known_error": "This sort of defect wasn't checked systematically, but donors' levels deeper than 0.1 eV were 0.4 eV from measured ones on average, and anion vacancies' 0.6 eV; formation energies were 0.5 eV off for Schottky and Frenkel pairs, nearly all in halides, and a like calculation of neutral oxygen vacancies was 0.8 eV off."}}, "run_times": {"this_property": ["Our DFT code, r²SCAN single point, 2 runs (6 atoms): 5 s (45 k-points) and 7 s (256 k-points) on 4 vCPUs (AMD EPYC).", "Our DFT code, r²SCAN single point with band energies, 3 runs (6 atoms, 45 k-points): from 5 s (bands at 25 k-points) to 10 s (bands at 60 k-points) on 4 vCPUs (AMD EPYC), summing to 22 s.", "Our DFT code, HSE06 single point with band energies (6 atoms, 45 k-points, bands at 3 k-points): 19 s on 16 vCPUs (Intel Xeon).", "Our DFT code, r²SCAN single point with band energies (6 atoms, 5×5×5 k-mesh, bands at 4 k-points): 5 s on 4 vCPUs (Intel Xeon).", "Our DFT code, r²SCAN DFPT Γ-point phonons, permittivity and Born charges with their ground state (6 atoms, 96 k-points, further k-points of its own for the field's response): 21 s on 16 vCPUs (Intel Xeon).", "pydefect, finite-size charge corrections, 46 runs: 2 to 5 s each on 4 vCPUs, summing to 1.7 min.", "Its runs, timed or not, include those on the perfect crystal, and any on an element, but not those behind its hull of competing phases."]}}